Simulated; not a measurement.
{"formula": "Sr3B6O11F2", "space_group": "P2_1", "property": "point defect", "of": {"defect": "Cl on O's site", "site": ["O", "2a", 0.0518, 0.4772, 0.4487]}, "method": {"name": "r²SCAN supercell at one k-point, searched from several starting structures in PBEsol, corrected for its size, and set against HSE06's band edges", "program": "VASP 6.6.1, with our DFT code for the band edges and the permittivity, and pydefect 0.10.1 for the correction"}, "notes": ["The remaining notes are on the crystal's structure and ground state.", "The gap in r²SCAN is typically 20 to 30% too narrow, by our tests."], "caution": "Some of these results are doubtful; see the notes after them.", "values": {"host_band_gap_eV": 7.24, "stable_charges": [1, -1], "transition_levels": [{"charges": "+1/-1", "above_valence_band_eV": 4.75, "below_conduction_band_eV": 2.5}], "formation_energy_with_fermi_level_at_valence_band_top_eV": {"+1": -0.05, "0": 5.15, "-1": 9.44}, "formation_energy_with_fermi_level_in_mid_gap_eV": 3.57, "growth_for_these_energies": {"favours_the_defect": "most", "chemical_potentials_from_elements_at_0_K_eV": {"Cl": -3.23, "O": -4.33}, "in_equilibrium_with": ["solid SrF₂ from the Materials Project", "solid SrB₄O₇ from the Materials Project", "solid B₆O from the Materials Project", "solid Sr₂B₅O₉Cl from the Materials Project"]}, "capture_of_a_carrier": {"charge_before": -1, "captures": "hole", "zero_phonon_line_eV": 4.3, "relaxation_energy_eV": 2.23, "mean_phonon_energy_meV": 94, "huang_rhys_factor": 23.9, "classical_barrier_to_nonradiative_capture_eV": 0.48, "emission_peak_if_radiative_eV": 2.06, "emission_width_at_300_K_eV": 1.11}}, "structure": {"cell": {"a": 6.386, "b": 8.251, "c": 9.391, "beta": 101.55}, "sites": [["Sr", "2a", 0.0192, 0, 0.2369], ["Sr", "2a", 0.4354, 0.6391, 0.4683], ["Sr", "2a", 0.4536, 0.1555, 0.9474], ["B", "2a", 0.0094, 0.3154, 0.4439], ["B", "2a", 0.0698, 0.6382, 0.1436], ["B", "2a", 0.1044, 0.8607, 0.9369], ["B", "2a", 0.1078, 0.0988, 0.6272], ["B", "2a", 0.27, 0.3782, 0.2101], ["B", "2a", 0.3289, 0.8543, 0.7334], ["O", "2a", 0.0135, 0.1935, 0.7277], ["O", "2a", 0.0518, 0.4772, 0.4487], ["O", "2a", 0.0779, 0.0367, 0.9571], ["O", "2a", 0.0881, 0.292, 0.1628], ["O", "2a", 0.136, 0.7843, 0.079], ["O", "2a", 0.1622, 0.2111, 0.5148], ["O", "2a", 0.1809, 0.7518, 0.6281], ["O", "2a", 0.2726, 0.5435, 0.2003], ["O", "2a", 0.2959, 0.8265, 0.8785], ["O", "2a", 0.3075, 0.0237, 0.692], ["O", "2a", 0.4518, 0.295, 0.2727], ["F", "2a", 0.3357, 0.4404, 0.9021], ["F", "2a", 0.3722, 0.9209, 0.3884]], "relaxed_in": "r²SCAN", "starting_structure": "a measured one from the Crystallography Open Database"}, "ground_state": {"method": "r²SCAN", "program": "our DFT code", "energy_above_hull_meV_per_atom": 0, "magnetic_order": "none"}, "notes_on_the_results": {"notes": ["Charges from +1 to −1 were calculated, in a supercell of 88 atoms whose images lie 10.2 Å apart. There, at one mean-value k-point, away from Γ, VASP relaxed 13 defect structures with PBEsol, and then, with r²SCAN, the best at each charge that the defect held. A relaxation stops, often at its first step in the second functional, once it is predicted to gain under 4 meV more in the first or 8 meV in the second, and that gain is counted. One that runs out of steps may have up to 50 meV left. The size correction (after Kumagai and Oba) uses a static permittivity of 7.3 to 8.6 by axis. Of three sites it is on the one that is lowest at a charge of +1, by 0.18 and 0.36 eV in PBEsol. Its other charges were started only there, and on another site its levels may differ. Of the eleven sites that O has, only three were calculated.", "Aligned by the mean electrostatic potential, HSE06's valence-band top lies 0.88 eV below r²SCAN's, and its conduction-band bottom 0.27 eV above r²SCAN's, whose gap is 6.10 eV with the supercell's settings. Unless it is said below, a deep level stays put while those edges move, so its depth changes by that edge's shift.", "The level (+1/−1) takes more than one electron at once (negative U), and there the charge 0 lies 0.45 eV higher.", "At a charge of +1, it has 1 B at 1.78 Å, where O had 2 B at 1.36 to 1.50 Å (of which 1 B is now 2.47 Å away), and lies 0.6 Å off the site. At a charge of −1, it has 2 B at 1.93 to 2.43 Å and 2 Sr at 2.80 Å, where O had 2 B at 1.36 to 1.50 Å and 1 Sr at 2.76 Å, and lies 0.7 Å off the site.", "At a charge of −1 the defect can capture a hole from the valence-band top, which frees 4.30 eV. The atoms then move, by 2.9 amu^½ Å in mass-weighted distance, and give 2.23 eV to phonons, so the emission peaks at 2.06 eV. Of that relaxation, 0.45 eV is the correction for the cell's size, mostly for the ions' polarisation beyond it. The motion and its forces are only those within the cell. By the forces that set off that motion, the phonons' mean energy is 94 meV, and so the Huang–Rhys factor is 24. That makes the band 1.08 eV wide at half its height in the cold, and 1.11 eV at 300 K. The two states' parabolas cross 0.48 eV up, which is the classical barrier to capture without light. Any error in HSE06's gap passes into these energies. This capture is at the level (0/−1), 4.30 eV above the valence-band top and 2.95 eV below the conduction-band bottom. That isn't among the levels above, since the state at a charge of 0 misses being stable by 0.45 eV where it comes nearest. In that state, with one unpaired electron and 47% of the atoms' spin on one B, it has 1 B at 1.85 Å, where O had 2 B at 1.36 to 1.50 Å (of which 1 B is now 2.50 Å away), and lies 0.7 Å off the site. Stiff modes rule the phonons' mean energy, so the Huang–Rhys factor is a lower bound. The hole is taken from its band's edge, though by this method it first traps itself in this crystal, by 1.10 eV, which would lower the zero-phonon line by as much. In our tests in GaN, this method's emission peaks were 0.15 to 0.9 eV too low.", "Cl₂, F₂ and O₂ are taken as no richer than at 1000 K and 1 bar, and all else is at 0 K. With the Fermi level less than 0.05 eV above the valence-band top its energy is below zero, so it would form until it had pushed the Fermi level back.", "Only the nearest neighbours are listed, so longer bonds may be left out. HSE06 often makes so wide a gap too narrow, by a few tenths of an eV or, in the widest, by over 2 eV, so levels may lie further from one edge or both than is given, and one just inside the true gap may be missed. The edges' error also passes into the formation energies of charged states, and of those with a shallow or localised carrier."], "on_the_method": {"known_error": "Twenty donors' levels were 0.15 eV from measured ones on average, but the seven deeper than 0.1 eV were 0.4 off and the worst 1.4; formation energies were 0.5 eV off for Schottky and Frenkel pairs, nearly all in halides, and a like calculation of neutral oxygen vacancies was 0.8 eV off."}}, "run_times": {"this_property": ["Our DFT code, r²SCAN single point (44 atoms, 24 k-points): 37 s on 4 vCPUs (Intel Xeon 6975P-C).", "Our DFT code, HSE06 single point (44 atoms, 12 k-points): 64 s on 16 vCPUs (AMD EPYC).", "Our DFT code, r²SCAN single point with band energies (44 atoms, 36 k-points, bands at 4 k-points): 10 s on 16 vCPUs (AMD EPYC).", "Our DFT code, r²SCAN DFPT Γ-point phonons, permittivity and Born charges with their ground state (44 atoms, 24 k-points, further k-points of its own for the field's response): 3.6 min on 16 vCPUs (AMD EPYC).", "pydefect, finite-size charge corrections, 13 runs: 2 to 3 s each on 4 vCPUs, summing to 33 s.", "Its runs, timed or not, include those on the perfect crystal, and any on an element, but not those behind its hull of competing phases."]}}